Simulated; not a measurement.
{"formula": "SrNi4Ge6", "space_group": "I-42m", "property": "relaxed structure and formation energy", "method": {"name": "r²SCAN", "program": "dft", "known_error": "On alloys and other crystals with few anions or none in our tests, it missed measured formation enthalpies by 0.05 eV per atom and volumes by 1.5% on average. Its competing phases and elements may have used any of our builds. Put on one zero, their energies agreed within 0.13 meV per atom in nine of ten, but about one magnetic run in fifty ended in another state."}, "notes": ["The hull is built from a list of measured and predicted phases of these elements, in the same method. Most of those were relaxed by a learned potential and then loosely by DFT, which in a few left the potential's cell as it was.", "In our tests the cohesive energies of 22 transition metals missed by 0.4 eV per atom on average, and a compound carries its elements' errors in proportion.", "The states at the Fermi level are averaged over about 0.1 eV.", "A label such as Ge1 counts that element's sites, in the structure's order.", "The formation energy is relative to fcc Sr (ferromagnetic in r²SCAN, unlike the real metal; the moments lower that metal by about 8 meV per Sr atom), ferromagnetic fcc Ni and diamond Ge.", "Our list of phases has no other structure of this formula, so none was compared."], "values": {"formation_energy_eV_per_atom": -0.232, "energy_above_hull_meV_per_atom": 122, "cohesive_energy_eV_per_atom": 4.2, "band_gap_eV": 0.0, "states_at_fermi_level_per_eV_per_atom": 0.47, "unenhanced_sommerfeld_coefficient_mJ_per_K2_per_mol_of_atoms": 1.1, "density_g_per_cm3": 7.1, "volume_Å3_per_atom": 16.11, "magnetic_order": "none", "dimensions_of_bonding": 3, "is_polar": false, "nearest_neighbours_Å": {"Ni–Ge": 2.29, "Sr–Ge": 3.18}, "neighbours": {"Sr": "12 Ge (4 at 3.18, 4 at 3.19 and 4 at 3.27 Å) and 4 Ni at 3.20 Å", "Ni": "6 Ge at 2.29 to 2.55 Å, 3 Ni (2 at 2.67 and 1 at 2.86 Å) and 1 Sr at 3.20 Å", "Ge1": "4 Ni at 2.55 Å, 4 Ge at 2.81 Å and 2 Sr at 3.19 Å", "Ge2": "4 Ni (1 at 2.29, 2 at 2.39 and 1 at 2.50 Å), 2 Ge at 2.81 Å and 2 Sr at 3.18 and 3.27 Å"}, "lowest_mixture_of_other_formulas": [{"formula": "NiGe", "space_group": "Pnma", "share_of_atoms": 0.545, "formation_energy_eV_per_atom": -0.263, "structure_is_from": "the Materials Project"}, {"formula": "SrNiGe3", "space_group": "I4mm", "share_of_atoms": 0.455, "formation_energy_eV_per_atom": -0.462, "structure_is_by_analogy": true}], "energy_above_that_mixture_meV_per_atom": 122}, "structure": {"cell": {"a": 6.38, "c": 8.707}, "sites": [["Sr", "2a", 0, 0, 0], ["Ni", "8i", 0.1585, 0.1585, 0.4001], ["Ge", "4c", 0, 0.5, 0], ["Ge", "8i", 0.1962, 0.1962, 0.6843]], "relaxed_in": "r²SCAN", "before_relaxation": {"source": "a guess, made by putting other elements into a known structure and scaling its cell", "space_group": "I-42m", "cell": {"a": 6.341, "c": 8.94}, "sites": [["Sr", "2a", 0, 0, 0], ["Ni", "8i", 0.1812, 0.1812, 0.4212], ["Ge", "4c", 0, 0.5, 0], ["Ge", "8i", 0.1659, 0.1659, 0.7053]]}}, "notes_on_the_results": {"notes": ["DFT reaches this structure both by itself and after a learned potential has taken the relaxation's first steps. No distortion of lower symmetry was looked for, except any that an order of spins or orbitals brings, so the crystal may be unstable against one.", "No lower state came from starting with parallel or opposed spins."]}, "run_times": {"relaxation_and_ground_state": ["The learned potential PET-OMat, first guess at the structure, which DFT may not use (11 atoms): 7 s on 4 vCPUs (AMD EPYC).", "r²SCAN single point, 8 runs (11 atoms): from 11 s (192 k-points, light settings) to 26 s (8×8×8 k-mesh) on 4 vCPUs (AMD EPYC), summing to 2.5 min.", "r²SCAN single point, 4 runs (spin-polarised, light settings): from 14 s to 17 s (both of those: 22 atoms, 96 k-points) on 16 vCPUs (AMD EPYC), summing to 61 s.", "r²SCAN relaxation, 2 runs (11 atoms): 19 s (75 k-points, 6 steps) and 30 s (192 k-points, 7 steps) on 4 vCPUs (AMD EPYC).", "r²SCAN single point with band energies (11 atoms, 7×7×7 k-mesh, bands at 114 k-points): 18 s on 16 vCPUs (AMD EPYC).", "Together these used 35 vCPU-minutes."]}}